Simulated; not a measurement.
{"fragment": "RuCp2", "formula": "RuC10H10", "covered_by": "CO*, 12 in the cell, or 7.5 a nm²", "abbreviations": {"Cp": "cyclopentadienyl, C5H5"}, "face": "Ru(0001)", "about": "Part of a network of reactions for the thermal atomic layer deposition of Ru on itself. The slab was cut from the crystal at rev-vdW-DF2's lattice (a = 2.711, c = 4.276 Å), and is 6.4 Å thick, with its lowest 50% of atoms held. In rev-vdW-DF2's tests of this slab with Cl, CO and an adatom, a finer k-mesh than the energies' moved an energy of adsorption by up to 0.01 eV (0.5%), a wider cell (where the site was the same) by 0.01 eV (0.6%), and more held layers by 0.07 eV (3.3%), where the percentages are of those energies' mean size.", "method": "Plane-wave PAW DFT in our DFT code. rev-vdW-DF2 made the structures and vibrations, from starts that learned potentials proposed, and r²SCAN+rVV10, optB88-vdW and RPBE are single points on those structures. optB88-vdW is close kin to rev-vdW-DF2, so their agreement shows little. RPBE has no dispersion, so it binds large fragments too weakly, to the slab and to each other. A star marks what is adsorbed. Energies are electronic, with no zero-point energy unless they say so. PET-MAD ran with D3 dispersion. The slab is Ru100, with its lowest 50 atoms held, in a cell of 1.59 nm² by 27.5 Å, with a dipole correction. Its k-mesh is 2×2 shifted for structures and 3×3 shifted for energies, which are extrapolated from a Gaussian smearing of 0.2 eV. Each energy had a search for lower electronic states. rev-vdW-DF2's also tested for a magnet, and the other methods have spin only where it found one. In a bond or a structure the slab's atoms are marked (s) and the layer's (l), and z is from the slab's highest atom under the layer alone. Atoms count as bonded within 1.22 times the sum of their covalent radii plus 0.1 Å, and hollows of different stacking aren't told apart. Wavenumbers are with the slab held still, so by the reduced mass the stretch of a bond to one of its atoms is too low, by up to about half where that atom is much the lighter. The layer is held still too, so the stretch of a heavy atom's bond to one of its light atoms can be several times too low. The layer's copies are spectators, and whatever the equation names is added to them. Every structure has that same count, which stay whole on the slab but are arranged anew, and its energy is taken against the layer alone, as its own search arranged it, which needn't be the lowest way. What is added can squeeze the spectators into the rest of a small cell, which can cost more than on a wide face at this coverage. Only a metal atom that is added, bare or in a complex, may bond to spectators, and not if one of its ligands is their like. Any other bond to one counts as another species, and so as another step. Whether such a layer would form, or last at a process's temperature, isn't tested here.", "the_layer_alone_in_rev-vdW-DF2": {"copies_by_their_bonds": {"C to 1 Ru": 9, "C to 3 Ru": 3}}, "known_errors": ["Against 9 binding energies of H, O and small molecules on Ru, Rh and Ir, derived from measurements, the mean absolute error was 0.33 eV (29% of the mean size) in rev-vdW-DF2, 0.49 (43%) in r²SCAN+rVV10, 0.33 (29%) in optB88-vdW and 0.29 (25%) in RPBE. In rev-vdW-DF2, all of them were too strong. RPBE's error is mostly that of NH₃ and two alkanes, which it binds too weakly or not at all. In rev-vdW-DF2, 7 differences between them of over 0.2 eV (0.61 on average) were 25% off, and 100% had the right sign. So rev-vdW-DF2 missed our pass mark (0.2 eV and 25%, with differences under 50% off and 85% right in sign). Trends between faces are barely tested. No measured case had a halogen, a precursor or a large ligand, or was on Mo or a compound.", "In all 26 whole reactions that were checked against tabulated enthalpies (of metal halides, carbonyls and RuO₄), all four methods put the way from the gaseous precursor to the film too far uphill, by a mean 1.6 to 1.9 eV a molecule (47% to 57% of the mean size). Their spread doesn't show this error, and how it's shared among the steps is unknown.", "That check is of clean faces. Among spectators only two values were checked, water's binding among O on Ru and CO's barrier to burning among O on Rh (with 0.44 of a layer, against the measured 0.5), and the mean absolute error was 0.18 eV (20% of the mean size) in rev-vdW-DF2, 0.33 (37%) in r²SCAN+rVV10, 0.18 (21%) in optB88-vdW and 0.27 (30%) in RPBE. These are too few for a pass.", "A lower arrangement may exist. A fragment that is no step's reactant has seldom had such a start.", "Of 161 random states and tops on covered faces, a search twice as long from another seed found one lower by over 0.1 eV for 29 (18%), by 1.12 eV at most, and only a higher one for 25. It found one for 1 of the 2 that had none.", "In 14 random cases with no spin in the narrower cells, VASP's r²SCAN+rVV10 gave the saddles' heights over their two ends within 0.008 eV of this program's on average (1.0% of their mean size), and 0.04 eV at worst."], "search": "The learned potential PET-MAD relaxed 56 starts, and then 32 changes to the lowest. The starts brought the free molecule down onto the layer or into a hole in it, or took its poses from the clean face, so a lower form may lie behind a barrier. Another learned potential relaxed the lowest again. DFT relaxed 5 of the proposed structures.", "reaction": "RuCp2(g) → RuCp2*", "its_energy_eV": {"covered": {"rev-vdW-DF2": -1.55, "r²SCAN+rVV10": -1.81, "optB88-vdW": -1.41, "RPBE": 1.16, "range": "2.97 eV, 200% of their mean size (0.40 eV without RPBE)", "signs": "differ, but only by RPBE's"}, "clean": {"rev-vdW-DF2": -1.12, "r²SCAN+rVV10": -1.43, "optB88-vdW": -1.06, "RPBE": 0.53}}, "rise_from_the_clean_face_eV": {"rev-vdW-DF2": -0.43, "r²SCAN+rVV10": -0.38, "optB88-vdW": -0.35, "RPBE": 0.63, "range": "1.06 eV, 237% of their mean size (0.08 eV without RPBE)", "signs": "differ, but only by RPBE's"}, "in_rev-vdW-DF2": {"bonded": "C to 1 Ru (×3)", "bonded_on_the_clean_face": "C to 1 Ru (×3)", "bonds_to_the_slab_Å": {"C12–Ru(s)": [2.53], "C16–Ru(s)": [2.33], "C20–Ru(s)": [2.34]}, "own_bonds_Å": {"Ru1–C2": 2.17, "Ru1–C4": 2.18, "C2–C4": 1.43, "Ru1–C6": 2.18, "C4–C6": 1.43, "Ru1–C8": 2.18, "C6–C8": 1.44, "Ru1–C10": 2.17, "C2–C10": 1.44, "C8–C10": 1.43, "Ru1–C12": 2.21, "Ru1–C14": 2.2, "C12–C14": 1.46, "Ru1–C16": 2.2, "C14–C16": 1.46, "Ru1–C18": 2.2, "C16–C18": 1.46, "Ru1–C20": 2.2, "C12–C20": 1.47, "C18–C20": 1.47}, "bader_charge_e": 0.35, "bader_charges_e": {"Ru1": 0.67, "C2": -0.09, "C4": -0.09, "C6": -0.09, "C8": -0.09, "C10": -0.09, "C12": -0.18, "C14": -0.17, "C16": -0.21, "C18": -0.17, "C20": -0.21}, "work_function_eV": {"the_layer_alone": 6.45, "with_it": 5.19}, "wavenumbers_cm-1": "24 36 38 76 91 101 129 150 165 321 371 372 400 423 437 504 516 581 581 757 763 774 780 787 811 812 827 840 844 846 852 900 903 937 941 990 994 997 1006 1020 1043 1045 1100 1205 1244 1248 1258 1316 1325 1342 1343 1399 1400 3086 3123 3129 3134 3135 3143 3146 3148 3156 3172", "to_the_nearest_spectators_Å": ["H17–O(l) 2.32", "H21–O(l) 2.47", "H15–C(l) 2.50"], "structure_Å": "Ru1 0.00 0.00 4.05; C2 0.90 0.71 5.89; H3 1.70 1.45 5.92; C4 1.06 -0.71 5.81; H5 2.01 -1.24 5.75; C6 -0.24 -1.30 5.78; H7 -0.46 -2.36 5.69; C8 -1.21 -0.25 5.84; H9 -2.29 -0.37 5.81; C10 -0.51 1.00 5.91; H11 -0.96 1.99 5.95; C12 0.67 1.15 2.28; H13 1.27 2.03 2.51; C14 -0.78 1.07 2.29; H15 -1.47 1.88 2.50; C16 -1.18 -0.34 2.22; H17 -2.16 -0.72 2.47; C18 0.05 -1.14 2.17; H19 0.10 -2.22 2.31; C20 1.20 -0.23 2.22; H21 2.22 -0.51 2.47; Ru(s) 0.03 1.81 -0.07; Ru(s) -1.32 -0.54 -0.10; Ru(s) 1.35 -0.52 -0.10; O(l) -3.94 -2.20 2.55; O(l) 4.01 1.19 2.59; C(l) -0.92 4.22 1.81"}, "run_times": ["a search for a fragment's layers with the learned potential PET-MAD (162 atoms): 6,387 s on 16 vCPUs (Intel Xeon).", "anneals by molecular dynamics, and relaxations with a learned potential, and not DFT (124 atoms): 108 s on one shared H100.", "relaxations with a learned potential, and not DFT, 2 runs (124 to 145 atoms): 2 to 5 s each on one shared H100.", "rev-vdW-DF2 relaxation of a slab in our DFT code, 9 runs (124 to 145 atoms): 232 to 3,300 s each on 16 vCPUs (AMD EPYC, Intel Xeon).", "rev-vdW-DF2 single point on a slab in our DFT code, with a search for lower electronic states, 3 runs (124 atoms): 91 to 3,045 s each on 16 vCPUs (AMD EPYC, Intel Xeon).", "a search for a fragment's poses with the learned potential PET-MAD (121 atoms): 428 s on 16 vCPUs (AMD EPYC).", "a search for a fragment's poses among spectators with the learned potential PET-MAD (145 atoms): 729 s on 16 vCPUs (Intel Xeon).", "r²SCAN+rVV10 single point on a slab in our DFT code, with a search for lower electronic states, 2 runs (124 to 145 atoms): 1,049 to 1,275 s each on 16 vCPUs (Intel Xeon).", "optB88-vdW single point on a slab in our DFT code, with a search for lower electronic states, 2 runs (124 to 145 atoms): 172 to 215 s each on 16 vCPUs (Intel Xeon).", "RPBE single point on a slab in our DFT code, with a search for lower electronic states, 2 runs (124 to 145 atoms): 148 to 228 s each on 16 vCPUs (Intel Xeon).", "a run of our DFT code that needed more memory, 2 runs (145 atoms): 390 to 429 s each on 16 vCPUs (AMD EPYC).", "rev-vdW-DF2 single point on a slab in our DFT code, with a search for lower electronic states, 2 runs (145 atoms): 504 to 569 s each on 32 vCPUs (AMD EPYC).", "rev-vdW-DF2 force constants of an adsorbate by finite differences in our DFT code, 4 runs (145 atoms): 1,145 to 2,179 s each on 16 vCPUs (AMD EPYC, Intel Xeon)."]}